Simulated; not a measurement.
{"series": "the O vacancy + H₂ → 2 H on its cations, at the vacancy that O213 leaves in a stack of amorphous HfO₂ on amorphous InGa₃Zn₂O₈, and in stacks made from the same glass, by the channel's share of In among In and Ga", "what_changes": "the channel's share of In among In and Ga, and with it the glass's own bonds and built-in field, as it rearranged when its cations were replaced. So a change between members is partly an accident of this small cell, and needn't have the sign of the mean over a film", "about": "These values are gathered from the members' own records, and the series may have further members that aren't given here. A pair of members is compared in the methods that have both. The methods disagree on it if two put it in opposite orders, each by more than any stated margin, and it's otherwise too close to tell if one is within that margin. Signs are counted likewise. A percentage is null where the mean size is within the margin. Agreement between methods doesn't show that they're right.", "quantities": [{"quantity": "the barrier from the start, in eV", "methods_and_checks": ["Plane-wave PAW DFT, with waves that fade out about a cutoff of 510 eV and end at 561, the one k-point (¼, ¼, ¼) and 0.01 eV of Gaussian smearing. A learned potential proposed each route, and r²SCAN and HSE06 each relaxed its ends and its elastic band, unless a member's note says otherwise. The other hybrids are single points on HSE06's path, and the other functionals on r²SCAN's. Each member has its own lowest route, so the partner atoms can differ, as well as what the series changes. A route has a start and an end. Each is this route's own local minimum, with the reactants or the products side by side, and their lowest form can lie well under it. A site alone was relaxed once from the clean stack's structure, with no search for lower forms. Against 10 measured activation energies of H₂'s reaction with dangling bonds and of the H's loss, with zero-point terms, HSE06 was 0.35 eV off on average (16% of their size). That missed our marks, but beat predicting no change between like cases. The others' mean misses were: HISS 0.36 eV (17%), r²SCAN 0.39 eV (18%). At the Si and Ge of a channel, its barriers counted from H₂ in the gas were on average 0.33 eV too low (21%), and its energies to free an H atom 0.48 eV too high (18%). Some of the measured barriers count from H₂ dissolved in the oxide, which could move that first error by 0.1 eV (6%) either way. Those are all in Si, SiGe, SiC or SiO₂, and no other material's, passivant's or step's energy was checked."], "members": [{"member": "25%: a vacancy of O, with amorphous InGa₃Zn₂O₈", "note": "The two paths differ in whether Zn57–O193 changes, so some of the functionals' spread may come from that.", "HSE06": 0.8, "HISS": 0.77, "r²SCAN": 0.79, "r²SCAN+rVV10": 0.8, "RPBE": 1.0}, {"member": "50%: a vacancy of O, with amorphous InGaZnO₄", "note": "In HSE06 and r²SCAN the program warned that an end may lie above its minimum, which would make the barrier from it too low.", "HSE06": 0.96, "HISS": 0.94, "r²SCAN": 0.95, "r²SCAN+rVV10": 0.95, "RPBE": 1.06}, {"member": "75%: a vacancy of O, with amorphous In₃GaZn₂O₈", "note": "The two paths differ in whether In15–O250 changes, so some of the functionals' spread may come from that.", "HSE06": 1.08, "HISS": 1.0, "r²SCAN": 1.17, "r²SCAN+rVV10": 1.19, "RPBE": 1.45}], "agreement": {"margin": 0.05, "all methods": {"on_each_member's_sign": {"agree": 3, "disagree": 0}, "on_each_pair's_order": {"agree": 3, "disagree": 0}}, "HISS against HSE06": {"on_each_member's_sign": {"agree": 3, "disagree": 0}, "on_each_pair's_order": {"agree": 3, "disagree": 0}, "mean_difference": -0.0433, "mean_absolute_difference_as_percent_of_the_mean_size": 4.6, "mean_absolute_difference_in_changes_between_members_as_percent_of_their_mean_size": 21.4}, "r²SCAN against HSE06": {"on_each_member's_sign": {"agree": 3, "disagree": 0}, "on_each_pair's_order": {"agree": 3, "disagree": 0}, "mean_difference": 0.0233, "mean_absolute_difference_as_percent_of_the_mean_size": 3.9, "mean_absolute_difference_in_changes_between_members_as_percent_of_their_mean_size": 35.7}, "r²SCAN+rVV10 against HSE06": {"on_each_member's_sign": {"agree": 3, "disagree": 0}, "on_each_pair's_order": {"agree": 3, "disagree": 0}, "mean_difference": 0.0333, "mean_absolute_difference_as_percent_of_the_mean_size": 4.2, "mean_absolute_difference_in_changes_between_members_as_percent_of_their_mean_size": 42.9}, "RPBE against HSE06": {"on_each_member's_sign": {"agree": 3, "disagree": 0}, "on_each_pair's_order": {"agree": 3, "disagree": 0}, "mean_difference": 0.223, "mean_absolute_difference_as_percent_of_the_mean_size": 23.6, "mean_absolute_difference_in_changes_between_members_as_percent_of_their_mean_size": 96.4}}}, {"quantity": "the reverse barrier, in eV", "methods_and_checks": ["Plane-wave PAW DFT, with waves that fade out about a cutoff of 510 eV and end at 561, the one k-point (¼, ¼, ¼) and 0.01 eV of Gaussian smearing. A learned potential proposed each route, and r²SCAN and HSE06 each relaxed its ends and its elastic band, unless a member's note says otherwise. The other hybrids are single points on HSE06's path, and the other functionals on r²SCAN's. Each member has its own lowest route, so the partner atoms can differ, as well as what the series changes. A route has a start and an end. Each is this route's own local minimum, with the reactants or the products side by side, and their lowest form can lie well under it. A site alone was relaxed once from the clean stack's structure, with no search for lower forms. Against 10 measured activation energies of H₂'s reaction with dangling bonds and of the H's loss, with zero-point terms, HSE06 was 0.35 eV off on average (16% of their size). That missed our marks, but beat predicting no change between like cases. The others' mean misses were: HISS 0.36 eV (17%), r²SCAN 0.39 eV (18%). At the Si and Ge of a channel, its barriers counted from H₂ in the gas were on average 0.33 eV too low (21%), and its energies to free an H atom 0.48 eV too high (18%). Some of the measured barriers count from H₂ dissolved in the oxide, which could move that first error by 0.1 eV (6%) either way. Those are all in Si, SiGe, SiC or SiO₂, and no other material's, passivant's or step's energy was checked."], "members": [{"member": "25%: a vacancy of O, with amorphous InGa₃Zn₂O₈", "note": "The two paths differ in whether Zn57–O193 changes, so some of the functionals' spread may come from that.", "HSE06": 0.65, "HISS": 0.92, "r²SCAN": 0.54, "r²SCAN+rVV10": 0.53, "RPBE": 0.29}, {"member": "50%: a vacancy of O, with amorphous InGaZnO₄", "note": "In HSE06 and r²SCAN the program warned that an end may lie above its minimum, which would make the barrier from it too low.", "HSE06": 0.55, "HISS": 0.69, "r²SCAN": 0.52, "r²SCAN+rVV10": 0.51, "RPBE": 0.37}, {"member": "75%: a vacancy of O, with amorphous In₃GaZn₂O₈", "note": "The two paths differ in whether In15–O250 changes, so some of the functionals' spread may come from that.", "HSE06": 1.53, "HISS": 1.66, "r²SCAN": 1.56, "r²SCAN+rVV10": 1.55, "RPBE": 1.46}], "agreement": {"margin": 0.05, "all methods": {"on_each_member's_sign": {"agree": 3, "disagree": 0}, "on_each_pair's_order": {"agree": 2, "disagree": 1}}, "HISS against HSE06": {"on_each_member's_sign": {"agree": 3, "disagree": 0}, "on_each_pair's_order": {"agree": 3, "disagree": 0}, "mean_difference": 0.18, "mean_absolute_difference_as_percent_of_the_mean_size": 19.8, "mean_absolute_difference_in_changes_between_members_as_percent_of_their_mean_size": 14.3}, "r²SCAN against HSE06": {"on_each_member's_sign": {"agree": 3, "disagree": 0}, "on_each_pair's_order": {"agree": 2, "disagree": 0, "too_close_to_tell": 1}, "mean_difference": -0.0367, "mean_absolute_difference_as_percent_of_the_mean_size": 6.2, "mean_absolute_difference_in_changes_between_members_as_percent_of_their_mean_size": 14.3}, "r²SCAN+rVV10 against HSE06": {"on_each_member's_sign": {"agree": 3, "disagree": 0}, "on_each_pair's_order": {"agree": 2, "disagree": 0, "too_close_to_tell": 1}, "mean_difference": -0.0467, "mean_absolute_difference_as_percent_of_the_mean_size": 6.6, "mean_absolute_difference_in_changes_between_members_as_percent_of_their_mean_size": 14.3}, "RPBE against HSE06": {"on_each_member's_sign": {"agree": 3, "disagree": 0}, "on_each_pair's_order": {"agree": 2, "disagree": 1}, "mean_difference": -0.203, "mean_absolute_difference_as_percent_of_the_mean_size": 22.3, "mean_absolute_difference_in_changes_between_members_as_percent_of_their_mean_size": 29.6}}}, {"quantity": "the reaction energy, in eV", "methods_and_checks": ["Plane-wave PAW DFT, with waves that fade out about a cutoff of 510 eV and end at 561, the one k-point (¼, ¼, ¼) and 0.01 eV of Gaussian smearing. A learned potential proposed each route, and r²SCAN and HSE06 each relaxed its ends and its elastic band, unless a member's note says otherwise. The other hybrids are single points on HSE06's path, and the other functionals on r²SCAN's. Each member has its own lowest route, so the partner atoms can differ, as well as what the series changes. A route has a start and an end. Each is this route's own local minimum, with the reactants or the products side by side, and their lowest form can lie well under it. A site alone was relaxed once from the clean stack's structure, with no search for lower forms. Against 10 measured activation energies of H₂'s reaction with dangling bonds and of the H's loss, with zero-point terms, HSE06 was 0.35 eV off on average (16% of their size). That missed our marks, but beat predicting no change between like cases. The others' mean misses were: HISS 0.36 eV (17%), r²SCAN 0.39 eV (18%). At the Si and Ge of a channel, its barriers counted from H₂ in the gas were on average 0.33 eV too low (21%), and its energies to free an H atom 0.48 eV too high (18%). Some of the measured barriers count from H₂ dissolved in the oxide, which could move that first error by 0.1 eV (6%) either way. Those are all in Si, SiGe, SiC or SiO₂, and no other material's, passivant's or step's energy was checked."], "members": [{"member": "25%: a vacancy of O, with amorphous InGa₃Zn₂O₈", "note": "The two paths differ in whether Zn57–O193 changes, so some of the functionals' spread may come from that.", "HSE06": 0.15, "HISS": -0.15, "r²SCAN": 0.25, "r²SCAN+rVV10": 0.27, "RPBE": 0.72}, {"member": "50%: a vacancy of O, with amorphous InGaZnO₄", "note": "In HSE06 and r²SCAN the program warned that an end may lie above its minimum, which would make the barrier from it too low.", "HSE06": 0.42, "HISS": 0.25, "r²SCAN": 0.43, "r²SCAN+rVV10": 0.43, "RPBE": 0.69}, {"member": "75%: a vacancy of O, with amorphous In₃GaZn₂O₈", "note": "The two paths differ in whether In15–O250 changes, so some of the functionals' spread may come from that.", "HSE06": -0.45, "HISS": -0.67, "r²SCAN": -0.39, "r²SCAN+rVV10": -0.36, "RPBE": -0.01}], "agreement": {"margin": 0.05, "all methods": {"on_each_member's_sign": {"agree": 1, "disagree": 1, "too_close_to_tell": 1}, "on_each_pair's_order": {"agree": 2, "disagree": 0, "too_close_to_tell": 1}}, "HISS against HSE06": {"on_each_member's_sign": {"agree": 2, "disagree": 1}, "on_each_pair's_order": {"agree": 3, "disagree": 0}, "mean_difference": -0.23, "mean_absolute_difference_as_percent_of_the_mean_size": 67.6, "mean_absolute_difference_in_changes_between_members_as_percent_of_their_mean_size": 14.9}, "r²SCAN against HSE06": {"on_each_member's_sign": {"agree": 3, "disagree": 0}, "on_each_pair's_order": {"agree": 3, "disagree": 0}, "mean_difference": 0.0567, "mean_absolute_difference_as_percent_of_the_mean_size": 16.7, "mean_absolute_difference_in_changes_between_members_as_percent_of_their_mean_size": 10.3}, "r²SCAN+rVV10 against HSE06": {"on_each_member's_sign": {"agree": 3, "disagree": 0}, "on_each_pair's_order": {"agree": 3, "disagree": 0}, "mean_difference": 0.0733, "mean_absolute_difference_as_percent_of_the_mean_size": 21.6, "mean_absolute_difference_in_changes_between_members_as_percent_of_their_mean_size": 12.6}, "RPBE against HSE06": {"on_each_member's_sign": {"agree": 2, "disagree": 0, "too_close_to_tell": 1}, "on_each_pair's_order": {"agree": 2, "disagree": 0, "too_close_to_tell": 1}, "mean_difference": 0.427, "mean_absolute_difference_as_percent_of_the_mean_size": 125.5, "mean_absolute_difference_in_changes_between_members_as_percent_of_their_mean_size": 34.5}}}]}